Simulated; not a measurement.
{"formula": "CoRh2TiO6", "space_group": "R3", "property": "band gap", "method": {"name": "HSE06, without phonons or spin–orbit coupling", "program": "dft", "known_error": "In our tests on 44 magnetic insulators of 3d metals, HSE06 missed the measured gap, mostly an edge of absorption, by 0.7 eV on average, and was usually too wide."}, "notes": ["The least direct gap is taken within one spin.", "HSE06's band edges were sought on its k-mesh, at points where the ground state's bands lie at or near their edges, and where its own levels pointed to a narrower gap. So a place that symmetry doesn't fix is usually taken from those bands, and is only rough.", "Excitations within a partly filled d shell can absorb light far below this gap.", "Coordinates of k are in the reciprocal axes of the conventional cell.", "The remaining notes are on the crystal's structure and ground state.", "r²SCAN+U can choose the wrong magnetic order, or give one to a crystal that really has none."], "caution": "The crystal's structure or ground state is in some doubt; see the notes after the results.", "structure": {"cell": {"a": 5.098, "c": 13.91}, "sites": [["Co", "3a", 0, 0, 0], ["Rh", "3a", 0, 0, 0.2023], ["Rh", "3a", 0, 0, 0.7016], ["Ti", "3a", 0, 0, 0.5033], ["O", "9b", 0.0015, 0.7025, 0.605], ["O", "9b", 0.007, 0.3223, 0.1105]], "relaxed_in": "r²SCAN+U (U = 2.3 eV on Co and 1.4 eV on Ti)", "starting_structure": "a calculated one from the Alexandria database"}, "values": {"band_gap_eV": 2.79, "gap_type": "between opposite spins", "valence_top_at": "near k = (0, 0, 1.26)", "conduction_bottom_at": "near k = (0.11, 0.32, 0.51)", "least_direct_gap_eV": 2.89, "least_direct_gap_at": "near k = (0.05, 0.4, 0.82)", "sizes_of_the_largest_moments_within_atomic_spheres_μB": {"Co": 2.56}}, "ground_state": {"method": "r²SCAN+U", "program": "dft", "energy_above_hull_meV_per_atom": 33, "band_gap_eV": 1.46, "magnetic_order": "ferromagnetic", "kind_of_order_is_decided_in_this_method": false}, "notes_on_the_results": {"notes": ["The valence top is in the majority spin, and the conduction bottom in the other.", "The remaining notes are on the crystal's structure and ground state.", "The magnetic order is undecided, since the lowest states are too close to rank with confidence.", "The gap depends on the order: in r²SCAN+U and on the same k-points, another state, with opposed spins and no net moment, has a gap that is 0.09 eV wider."]}, "run_times": {"this_property": ["HSE06 single point with band energies (10 atoms, 4×4×4 k-mesh, bands at 5 k-points, spin-polarised): 38 s on 16 vCPUs (AMD EPYC)."]}}